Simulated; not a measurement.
{"formula": "Ba5ZnGa2", "space_group": "I4/mcm", "property": "plasma frequency and Fermi velocity", "method": {"name": "r²SCAN", "program": "The DFT code and BoltzTraP2 26.3.1", "known_error": "In our tests on 28 metals, its plasma frequencies missed the measured ones by 13% in the median and were mostly too high, most of all in the magnets Fe and FeSn, at 1.7 and 2.6 times the measured."}, "notes": ["BoltzTraP2 interpolated the bands from 1590 irreducible k-points. The sums over the Fermi surface are at 300 K, without spin–orbit coupling. The plasma frequency is Drude's, unscreened. All electrons are taken to have one mean free path λ, which isn't calculated. Correlations that make electrons heavier are left out.", "These are the figures of the magnetic order that is given, and can change much with that order.", "The remaining notes are on the crystal's structure and ground state.", "r²SCAN can give a metal moments that are too large, or that the real one lacks, and can choose the wrong order."], "structure": {"cell": {"a": 8.679, "c": 17.578}, "sites": [["Ba", "4c", 0, 0, 0], ["Ba", "16l", 0.1798, 0.6798, 0.1431], ["Zn", "4a", 0, 0, 0.25], ["Ga", "8h", 0.3992, 0.8992, 0]], "relaxed_in": "r²SCAN", "starting_structure": "a calculated one from the Alexandria database"}, "values": {"plasma_frequency_eV": 1.53, "rms_fermi_velocity_1e5_m_per_s": 2.48, "resistivity_times_mean_free_path_1e-16_ohm_m2": 56.6, "lowest_plasma_frequency_eV": 1.43, "highest_plasma_frequency_eV": 1.57, "resistivity_times_mean_free_path_along_best_axis_1e-16_ohm_m2": 53.9, "resistivity_times_mean_free_path_along_worst_axis_1e-16_ohm_m2": 62.9, "spin_polarisation_of_current_percent": 34}, "ground_state": {"method": "r²SCAN", "program": "dft", "energy_above_hull_meV_per_atom": 31, "magnetic_order": "ferromagnetic"}, "notes_on_the_results": {"notes": ["The plasma frequency is 1.57 eV in the ab plane and 1.43 along c, with a root mean square of 1.53.", "The resistivity times λ is 53.9 × 10⁻¹⁶ Ω m² in the ab plane and 62.9 along c, with a harmonic mean of 56.6.", "The mean plasma frequency is 1.25 eV for the majority spin and 0.88 eV for the minority spin, which add in squares. In these sums the two spins have 0.42 and 0.18 states per eV and atom, with root-mean-square velocities of 2.42 and 2.60 × 10⁵ m/s. With one relaxation time, the current's spin polarisation is 34%, in favour of the majority spin."]}, "run_times": {"this_property": ["r²SCAN single point with band energies, 12 runs (16 atoms, 128 k-points, spin-polarised): from 43 s (bands at 20 k-points) to 6.7 min (bands at 795 k-points) on 16 vCPUs, summing to 27 min.", "BoltzTraP2, band interpolation and Boltzmann transport, 6 runs (16 atoms): from 3 s (23 bands, 20 irreducible k-points) to 25 s (25 bands, 1,590 irreducible k-points) on 4 vCPUs (Intel Xeon), summing to 48 s.", "Together these used 7.2 vCPU-hours."]}}